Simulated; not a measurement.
{"formula": "AlF3", "space_group": "R-3c", "property": "barrier to an ion's migration", "of": {"ion": "F", "charge": -1, "mechanism": "interstitial", "path": "the easiest"}, "method": {"name": "r²SCAN in a supercell, on paths from nudged elastic bands in the learned potential PET-MAD", "program": "The DFT code, with UPET 0.3.1 and ASE 3.30 for the paths", "known_error": "For insulators' own interstitials we have compared only four barriers with measurements, and plain r²SCAN was 0.2 to 0.4 eV too low for F in three fluorites, and 0.06 for Ag in AgBr."}, "notes": ["The barrier is the least energy, above the lowest form of one isolated interstitial, at which the hops that were found join into an endless path. The energy to make the interstitial, its binding to other defects, and zero-point motion are left out.", "The supercell has 64 atoms and repeats every 9.8 Å, with the crystal's lattice held. The interstitial is made by adding F⁻, against a uniform background charge, so no polaron goes with it.", "Fixed settings of the search for hops, unless a run says otherwise: BFGS relaxes the defect's forms to 0.015 eV/Å or for 150 steps, whichever comes first. A band starts with 5 to 9 images between its ends, and has springs of 1 eV/Å² and the improved tangent. FIRE moves it to 0.3 eV/Å or for 25 steps, and then, with its top image climbing and looser limits for the others, to 0.04 eV/Å or for 80 steps. A band that passes a resting place is split there. A top image that hasn't settled is then moved on its own, by BFGS. A hop is given up if its ends relax to other places, if over 0.12 eV/Å is left on its top image, or if an atom jumps over 2.2 Å between images. In a larger cell BFGS relaxes each form and saddle to 0.01 eV/Å or for 110 steps, with a saddle kept from moving along its band. Any band still running 120 minutes into the search is stopped, and so is any relaxation at 180 minutes.", "Fixed settings of DFT's correction of a hop: it takes up to 10 quasi-Newton steps, which start from the potential's force constants and move no atom over 0.2 Å. They end once the next is predicted to change the energy by under 0.02 eV, or 0.06 after the last that is allowed, and that change is added. A saddle whose first forces reach 0.15 eV/Å (rms) is also tested by a step off it.", "The remaining notes are on the crystal's structure and ground state.", "The gap of a halide in r²SCAN is typically 25 to 35% too narrow, by our tests."], "caution": "Some of these results are doubtful; see the notes after them.", "values": {"barrier_eV": 0.14, "path_crosses_the_crystal": "in the ab plane", "hops_calculated_in_DFT": [{"between": "form B and form C", "length_Å": 0.88, "saddle_above_the_lowest_form_eV": 0.14}], "energy_above_the_lowest_form_eV": {"form A": 0.0, "form B": 0.08, "form C": 0.13}, "neighbours_of_the_ion_that_moves_farthest": {"at_the_limiting_saddle": "2 Al at 1.77 to 1.89 Å and 6 F at 2.21 to 2.56 Å", "nearest_other_atom_there": "F at 2.63 Å", "nearest_Al_there_had_they_not_moved": "1.82 to 2.01 Å"}, "by_the_learned_potential_alone": {"barrier_without_size_correction_eV": 0.16, "energies_along_the_limiting_hop_without_size_correction_eV": [0.07, 0.12, 0.16, 0.16, 0.16, 0.16, 0.16], "limiting_hop_bows_by_Å": 0.0}}, "structure": {"cell": {"a": 4.883, "c": 12.482}, "sites": [["Al", "6b", 0, 0, 0], ["F", "18e", 0.4134, 0, 0.25]], "relaxed_in": "r²SCAN", "starting_structure": "a measured one from the Crystallography Open Database"}, "ground_state": {"method": "r²SCAN", "program": "dft", "energy_above_hull_meV_per_atom": 0, "magnetic_order": "none"}, "notes_on_the_results": {"notes": ["The potential's own values, the hops' lengths and the neighbours at the saddle come from structures that the learned potential PET-MAD relaxed and DFT didn't. The potential was trained on r²SCAN, and has no notion of charge.", "As the potential relaxes it in this supercell, without DFT, the interstitial can rest in several forms. Form A is at (0.40, 0.02, 0.07), with 2 Al at 1.84 to 1.90 Å and 5 F at 2.15 to 2.39 Å. Form B, which is 0.06 eV higher, is a pair of F atoms 2.12 Å apart, in place of one on a site of F. Form C, which is 0.15 eV higher, is at (0.00, 0.00, 0.84), with 1 Al at 1.78 Å and 6 F at 2.24 to 2.44 Å. Form D, which is 0.45 eV higher, is at (0.00, 0.00, 0.25), with 8 Al at 2.99 to 3.09 Å, 9 F at 2.28 to 2.61 Å and 3 more F at 2.85 Å.", "For the lowest interstitial, the limiting saddle and the other forms, DFT's energy is that of a structure which the potential relaxed and DFT didn't, since DFT's forces on it were already small.", "The barrier isn't corrected for the strain between the defect and its periodic copies, which is often worth 0.1 eV. The potential's correction, from a cell of 256 atoms (14.0 Å), wasn't applied, since it would cancel over half of the barrier: it is −0.10 eV, on structures that the potential relaxed and DFT didn't.", "On the potential's interstitial and saddle, r²SCAN found forces of 0.07 eV/Å (rms), so small that the energy to be gained by relaxing was only estimated.", "Joining hops into one network in all three directions takes 0.69 eV, by a calculation that rests partly on structures which only the potential relaxed.", "The saddle that limits the potential's easiest path in the larger cell lies there at 0.07 eV, against 0.16 eV in the supercell, so the cell's size may matter more than usual.", "In the supercell the potential has 0.16 eV for the saddle that limits its own easiest path, and on the same structures, with no atom moved, a second potential, PET-OMat, has 0.11 eV.", "The search follows a limited number of forms and hops, and can miss a lower path. Of 4 candidate hops, 3 were followed to a saddle, and 1 of those proved to be several hops in a row."]}, "run_times": {"this_property": ["The learned potential PET-MAD, relaxations and nudged elastic bands for an interstitial's hops (65 atoms, at least 3 paths, minima and saddles relaxed again with 257 atoms): 6.7 min on 16 vCPUs (Intel Xeon).", "The learned potential PET-MAD, finite-difference Hessian to precondition DFT's steps, 4 runs (65 atoms): 63 to 73 s each on 4 vCPUs (AMD EPYC), summing to 4.7 min.", "r²SCAN single point, 4 runs (65 atoms, 1 k-point, charged cell): 18 to 23 s each on 4 vCPUs (Intel Xeon), summing to 78 s.", "Together these used 2.2 vCPU-hours."]}}